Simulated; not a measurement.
{"formula": "Sr2Cu(BO3)2", "space_group": "C2/m", "property": "refractive index and optical absorption", "method": {"name": "r²SCAN by independent particles, moved to HSE06's gap, without excitons, local fields, phonons or spin–orbit coupling", "program": "dft", "known_error": "We have no test on magnets, and in our tests on 54 other crystals with direct gaps over 1.2 eV, it missed the refractive index measured below the gap by 3% on average."}, "notes": ["The onsets share the error of HSE06's gap. In our tests on nine magnetic oxides of copper, HSE06's gap was always wider than the measured one, by 1.4 eV on average.", "The remaining notes are on the crystal's structure and ground state.", "r²SCAN can choose the wrong magnetic order, or give one to a crystal that really has none."], "caution": "Some of these results are doubtful; see the notes after them.", "structure": {"cell": {"a": 9.948, "b": 4.978, "c": 5.874, "beta": 115.84}, "sites": [["Sr", "4i", 0.1987, 0, 0.6962], ["Cu", "2a", 0, 0, 0], ["B", "4i", 0.4762, 0, 0.235], ["O", "4i", 0.3283, 0, 0.1711], ["O", "8j", 0.0575, 0.2627, 0.2713]], "relaxed_in": "r²SCAN", "starting_structure": "a calculated one from the Alexandria database"}, "values": {"refractive_index_at_long_wavelengths": 1.77, "electronic_permittivity": 3.13, "refractive_index_at_589_nm": 1.8, "refractive_index_at_589_nm_by_polarisation": {"at 15° from a": 1.72, "at 41° from c": 1.74, "along b": 1.94}, "birefringence_at_long_wavelengths": 0.173, "birefringence_at_589_nm": 0.224, "abbe_number": 27, "onset_of_direct_absorption_at_1_per_μm_eV": 4.1, "onset_above_band_gap_eV": 0.08, "onset_of_direct_absorption_at_10_per_μm_eV": 4.1, "direct_absorption_at_589_nm_per_μm": 0, "efficiency_of_an_ideal_solar_cell_0.5_μm_thick_by_direct_absorption_percent": 0.0}, "ground_state": {"method": "r²SCAN", "program": "dft", "energy_above_hull_meV_per_atom": 7, "magnetic_order": "antiferromagnetic"}, "notes_on_the_results": {"notes": ["Every transition is moved up by 2.25 eV, which makes the least direct gap 4.10 eV, as in HSE06. The band gap in HSE06 is 4.02 eV, and without phonons nothing is absorbed between the two.", "The transition across r²SCAN's least direct gap is weak: its Kane energy 2|p|²/m is 0.54 eV, as a mean over polarisations. No transition at that point up to 3.0 eV higher has a mean Kane energy of 1 eV. But absorption is strong just above that gap, so the transition across the least direct gap doesn't describe the edge.", "Some polarisation reaches 1 per μm at 4.10 eV, and at 5.32 eV all of them do, a spread of 1.21 eV. The first polarisation lies along b and the last at 16° from a, 87° apart. In between, the strongest absorption falls back to 0.00 per μm, at 4.47 eV.", "Up to 11 eV, the mean ε₂, smoothed by 0.1 eV, has peaks of 0.85 at 5.7 eV and 0.99 at 7.2 eV.", "The shift exceeds the gap that it corrects, so the strength of the absorption near the edge is uncertain. Where that absorption is strong, the index is uncertain too, even at long wavelengths. In a magnet one shift for all transitions is crude, and those within an ion's own shell, which colour many such crystals, are missing. Local fields, which are strong in a molecule or a molecular ion, would lower the index most along its bonds, and can halve the birefringence.", "The remaining notes are on the crystal's structure and ground state.", "The crystal lies 7 meV per atom above another structure of this formula, a measured one (COD 1510650) in space group P2_1/c.", "Without a U, the gap in r²SCAN of a compound with moments on an open d shell can be several times too narrow."]}, "run_times": {"this_property": ["HSE06 single point with band energies (22 atoms, 36 k-points, bands at 8 k-points, spin-polarised): 43 s on 16 vCPUs (AMD EPYC).", "r²SCAN single point with independent-particle optics (22 atoms, 160 k-points, 161 bands, k·p interpolation between the k-points, spin-polarised): 74 s on 16 vCPUs (AMD EPYC).", "r²SCAN single point with independent-particle optics (22 atoms, 160 k-points, 1 k-point for the optics, 51 empty bands, spin-polarised): 82 s on 16 vCPUs (AMD EPYC).", "Together these used 53 vCPU-minutes."]}}